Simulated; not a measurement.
{"material": "amorphous Ga₀.₉Lu₀.₁O₁.₅ on 4H-SiC", "family": "amorphous insulators on GaN and silicon carbide", "design": {"channel": "4H-SiC", "host": "Ga", "guest": "Lu", "share": 0.1, "nitrogen": 0}, "what": "one periodic stack of amorphous Ga₀.₉Lu₀.₁O₁.₅ and 4H-SiC(0001), with two interfaces", "formula": "Ga40Lu4C120H24O78Si120", "method": "Quenched from the melt with the learned potential PET-MAD, and partly relaxed in r²SCAN with the channel's inner planes held. The barriers use this stack's line-up, HSE06 edges for the channel, and dielectric-dependent PBE0 edges for the vibrating glass. The channel is two mirrored halves, whose backs are capped with hydrogen and face each other across a gap.", "check_against_measurements": {"summary": "Barriers for holes were compared with 18 photoemission values from three groups, mostly of simple oxides on GaN. A change of insulator within one group's values was 0.63 eV off, against 1.03 eV for predicting no change, but among the metal oxides alone it was hardly better than predicting no change. Barriers for electrons failed the same check (1.6 eV off, no better than no change), and oxynitrides, the interface's own dipole and the other properties are unchecked.", "properties": {"barrier for holes": {"bar": "missed, with an error in a change of 0.63 eV, where 0.5 was allowed and predicting no change gives 1.03", "least_change_taken_as_resolved": "0.65 eV"}}, "failed": {"barrier for electrons": "an error in a change of 1.63 eV, against a bar of 0.50 and 1.60 for predicting no change"}}, "known_limit": "Against 12 measured cases on GaN and SiC, ten of this method's conduction edges were within about 0.8 eV, as often high as low. MgO's was about 3 eV too low, and that of an oxide of Al and Ti 1.5 eV too high. So a change in the barrier for electrons between insulators was no better than predicting none.", "caveats": ["By our own rule, a cell is partly crystallised if its cations' strongest Bragg peak is over half a perfect crystal's. Glassy ones have 0.15 to 0.4 of it, and some lie between.", "The hybrid's gaps of these glasses can miss those of real films by about 2 eV either way. Silica's is 9.9 eV against a measured 8.9 (Afanas'ev and Stesmans, 2000), and MgO's barriers on GaN are 2.3 eV for holes and 0.1 for electrons, against a measured 1.2 and 2.8 (Supardan and colleagues, 2019)."], "quench_ps": 14.1, "partly_crystallised": false, "strongest_bragg_peak_of_the_cations": 0.202, "barriers_ev": {"electrons": -1.34, "holes": 2.9}, "r2scan_gap_at_one_k_point_ev": 1.55, "largest_force_left_ev_angstrom": 0.094, "structure_from_learned_potential": {"lattice_angstrom": [[9.228, 5.328, 0.0], [-9.228, 5.328, 0.0], [0.0, 0.0, 45.584]], "sites_fractional": [["Si", 0.0054, 0.5059, 0.6034], ["Si", 0.1696, 0.8358, 0.6005], ["Si", 0.0043, 0.0028, 0.6011], ["Si", 0.1704, 0.3351, 0.6009], ["Si", 0.3352, 0.6678, 0.6008], ["Si", 0.3361, 0.1676, 0.5999], ["Si", 0.5012, 0.5009, 0.6014], ["Si", 0.6679, 0.8335, 0.6012], ["Si", 0.5015, 0.9996, 0.6005], ["Si", 0.6677, 0.3339, 0.6027], ["Si", 0.835, 0.67, 0.6014], ["Si", 0.8345, 0.1672, 0.6034], ["C", 0.1699, 0.6697, 0.5873], ["C", 0.3357, 0.0012, 0.5867], ["C", 0.1688, 0.1682, 0.5868], ["C", 0.3353, 0.5016, 0.5871], ["C", 0.5022, 0.8338, 0.587], ["C", 0.5021, 0.3351, 0.5875], ["C", 0.6678, 0.667, 0.5874], ["C", 0.8359, 0.0011, 0.5883], ["C", 0.6688, 0.1675, 0.5881], ["C", 0.8357, 0.502, 0.5888], ["C", 0.0025, 0.8352, 0.5874], ["C", 0.0016, 0.3354, 0.589], ["Si", 0.1669, 0.6669, 0.5461], ["Si", 0.3337, 0.0, 0.5457], ["Si", 0.1667, 0.1669, 0.5458], ["Si", 0.3336, 0.5002, 0.5459], ["Si", 0.5003, 0.8333, 0.5459], ["Si", 0.5006, 0.3339, 0.5462], ["Si", 0.6667, 0.6665, 0.5461], ["Si", 0.8337, 0.0004, 0.5465], ["Si", 0.6674, 0.167, 0.5466], ["Si", 0.8337, 0.5002, 0.5469], ["Si", 0.0002, 0.8335, 0.546], ["Si", 0.9998, 0.3337, 0.5469], ["C", 0.1667, 0.5, 0.5322], ["C", 0.3333, 0.8333, 0.5322], ["C", 0.1667, 1.0, 0.5322], ["C", 0.3333, 0.3333, 0.5322], ["C", 0.5, 0.6667, 0.5322], ["C", 0.5, 0.1667, 0.5322], ["C", 0.6667, 0.5, 0.5322], ["C", 0.8333, 0.8333, 0.5322], ["C", 0.6667, 1.0, 0.5322], ["C", 0.8333, 0.3333, 0.5322], ["C", 0.0, 0.6667, 0.5322], ["C", 0.0, 0.1667, 0.5322], ["Si", 0.1667, 0.5, 0.4907], ["Si", 0.3333, 0.8333, 0.4907], ["Si", 0.1667, 1.0, 0.4907], ["Si", 0.3333, 0.3333, 0.4907], ["Si", 0.5, 0.6667, 0.4907], ["Si", 0.5, 0.1667, 0.4907], ["Si", 0.6667, 0.5, 0.4907], ["Si", 0.8333, 0.8333, 0.4907], ["Si", 0.6667, 1.0, 0.4907], ["Si", 0.8333, 0.3333, 0.4907], ["Si", 0.0, 0.6667, 0.4907], ["Si", 0.0, 0.1667, 0.4907], ["C", 0.1667, 0.6667, 0.4769], ["C", 0.3333, 0.0, 0.4769], ["C", 0.1667, 0.1667, 0.4769], ["C", 0.3333, 0.5, 0.4769], ["C", 0.5, 0.8333, 0.4769], ["C", 0.5, 0.3333, 0.4769], ["C", 0.6667, 0.6667, 0.4769], ["C", 0.8333, 0.0, 0.4769], ["C", 0.6667, 0.1667, 0.4769], ["C", 0.8333, 0.5, 0.4769], ["C", 0.0, 0.8333, 0.4769], ["C", 0.0, 0.3333, 0.4769], ["Si", 0.1667, 0.6667, 0.4355], ["Si", 0.3333, 0.0, 0.4355], ["Si", 0.1667, 0.1667, 0.4355], ["Si", 0.3333, 0.5, 0.4355], ["Si", 0.5, 0.8333, 0.4355], ["Si", 0.5, 0.3333, 0.4355], ["Si", 0.6667, 0.6667, 0.4355], ["Si", 0.8333, 0.0, 0.4355], ["Si", 0.6667, 0.1667, 0.4355], ["Si", 0.8333, 0.5, 0.4355], ["Si", 0.0, 0.8333, 0.4355], ["Si", 0.0, 0.3333, 0.4355], ["C", 1.0, 0.5, 0.4218], ["C", 0.1667, 0.8333, 0.4218], ["C", 0.0, 0.0, 0.4218], ["C", 0.1667, 0.3333, 0.4218], ["C", 0.3333, 0.6667, 0.4218], ["C", 0.3333, 0.1667, 0.4218], ["C", 0.5, 0.5, 0.4218], ["C", 0.6667, 0.8333, 0.4218], ["C", 0.5, 1.0, 0.4218], ["C", 0.6667, 0.3333, 0.4218], ["C", 0.8333, 0.6667, 0.4218], ["C", 0.8333, 0.1667, 0.4218], ["Si", 1.0, 0.5, 0.3802], ["Si", 0.1667, 0.8333, 0.3802], ["Si", 0.0, 0.0, 0.3802], ["Si", 0.1667, 0.3333, 0.3802], ["Si", 0.3333, 0.6667, 0.3802], ["Si", 0.3333, 0.1667, 0.3802], ["Si", 0.5, 0.5, 0.3802], ["Si", 0.6667, 0.8333, 0.3802], ["Si", 0.5, 1.0, 0.3802], ["Si", 0.6667, 0.3333, 0.3802], ["Si", 0.8333, 0.6667, 0.3802], ["Si", 0.8333, 0.1667, 0.3802], ["C", 0.1667, 0.6667, 0.3664], ["C", 0.3333, 0.0, 0.3664], ["C", 0.1667, 0.1667, 0.3664], ["C", 0.3333, 0.5, 0.3664], ["C", 0.5, 0.8333, 0.3664], ["C", 0.5, 0.3333, 0.3664], ["C", 0.6667, 0.6667, 0.3664], ["C", 0.8333, 0.0, 0.3664], ["C", 0.6667, 0.1667, 0.3664], ["C", 0.8333, 0.5, 0.3664], ["C", 0.0, 0.8333, 0.3664], ["C", 0.0, 0.3333, 0.3664], ["H", 0.1667, 0.6667, 0.3429], ["H", 0.3333, 0.0, 0.3429], ["H", 0.1667, 0.1667, 0.3429], ["H", 0.3333, 0.5, 0.3429], ["H", 0.5, 0.8333, 0.3429], ["H", 0.5, 0.3333, 0.3429], ["H", 0.6667, 0.6667, 0.3429], ["H", 0.8333, 0.0, 0.3429], ["H", 0.6667, 0.1667, 0.3429], ["H", 0.8333, 0.5, 0.3429], ["H", 0.0, 0.8333, 0.3429], ["H", 0.0, 0.3333, 0.3429], ["Si", 0.9948, 0.5, 0.0007], ["Si", 0.1642, 0.8354, 0.9985], ["Si", 0.0016, 0.0081, 0.9994], ["Si", 0.1687, 0.3403, 0.0006], ["Si", 0.3326, 0.6715, 0.9998], ["Si", 0.3352, 0.1698, 0.0004], ["Si", 0.5003, 0.5036, 0.0001], ["Si", 0.6652, 0.8356, 0.9991], ["Si", 0.4989, 0.0034, 0.0014], ["Si", 0.6665, 0.3368, 0.0001], ["Si", 0.8324, 0.6731, 0.9984], ["Si", 0.8345, 0.1695, 0.0003], ["C", 0.1643, 0.6681, 0.013], ["C", 0.3317, 0.0011, 0.014], ["C", 0.1691, 0.172, 0.0137], ["C", 0.3348, 0.5062, 0.0137], ["C", 0.4993, 0.8365, 0.0138], ["C", 0.5008, 0.3362, 0.0138], ["C", 0.6664, 0.6705, 0.0135], ["C", 0.8326, 0.0021, 0.0132], ["C", 0.6673, 0.1699, 0.0137], ["C", 0.8306, 0.5042, 0.0134], ["C", 0.9997, 0.8385, 0.0129], ["C", 0.9991, 0.3355, 0.0145], ["Si", 0.1663, 0.667, 0.0549], ["Si", 0.3326, 0.9998, 0.0552], ["Si", 0.1671, 0.1673, 0.0551], ["Si", 0.3337, 0.5013, 0.0552], ["Si", 0.4998, 0.8335, 0.0552], ["Si", 0.5003, 0.3338, 0.0552], ["Si", 0.667, 0.6676, 0.0549], ["Si", 0.8332, 0.0001, 0.0549], ["Si", 0.667, 0.1673, 0.0553], ["Si", 0.8326, 0.5009, 0.055], ["Si", 0.9999, 0.8343, 0.0546], ["Si", 0.9998, 0.3335, 0.0555], ["C", 0.1667, 0.5, 0.0689], ["C", 0.3333, 0.8333, 0.0689], ["C", 0.1667, 1.0, 0.0689], ["C", 0.3333, 0.3333, 0.0689], ["C", 0.5, 0.6667, 0.0689], ["C", 0.5, 0.1667, 0.0689], ["C", 0.6667, 0.5, 0.0689], ["C", 0.8333, 0.8333, 0.0689], ["C", 0.6667, 1.0, 0.0689], ["C", 0.8333, 0.3333, 0.0689], ["C", 0.0, 0.6667, 0.0689], ["C", 0.0, 0.1667, 0.0689], ["Si", 0.1667, 0.5, 0.1105], ["Si", 0.3333, 0.8333, 0.1105], ["Si", 0.1667, 1.0, 0.1105], ["Si", 0.3333, 0.3333, 0.1105], ["Si", 0.5, 0.6667, 0.1105], ["Si", 0.5, 0.1667, 0.1105], ["Si", 0.6667, 0.5, 0.1105], ["Si", 0.8333, 0.8333, 0.1105], ["Si", 0.6667, 1.0, 0.1105], ["Si", 0.8333, 0.3333, 0.1105], ["Si", 0.0, 0.6667, 0.1105], ["Si", 0.0, 0.1667, 0.1105], ["C", 0.1667, 0.6667, 0.1243], ["C", 0.3333, 0.0, 0.1243], ["C", 0.1667, 0.1667, 0.1243], ["C", 0.3333, 0.5, 0.1243], ["C", 0.5, 0.8333, 0.1243], ["C", 0.5, 0.3333, 0.1243], ["C", 0.6667, 0.6667, 0.1243], ["C", 0.8333, 0.0, 0.1243], ["C", 0.6667, 0.1667, 0.1243], ["C", 0.8333, 0.5, 0.1243], ["C", 0.0, 0.8333, 0.1243], ["C", 0.0, 0.3333, 0.1243], ["Si", 0.1667, 0.6667, 0.1657], ["Si", 0.3333, 0.0, 0.1657], ["Si", 0.1667, 0.1667, 0.1657], ["Si", 0.3333, 0.5, 0.1657], ["Si", 0.5, 0.8333, 0.1657], ["Si", 0.5, 0.3333, 0.1657], ["Si", 0.6667, 0.6667, 0.1657], ["Si", 0.8333, 0.0, 0.1657], ["Si", 0.6667, 0.1667, 0.1657], ["Si", 0.8333, 0.5, 0.1657], ["Si", 0.0, 0.8333, 0.1657], ["Si", 0.0, 0.3333, 0.1657], ["C", 1.0, 0.5, 0.1794], ["C", 0.1667, 0.8333, 0.1794], ["C", 0.0, 0.0, 0.1794], ["C", 0.1667, 0.3333, 0.1794], ["C", 0.3333, 0.6667, 0.1794], ["C", 0.3333, 0.1667, 0.1794], ["C", 0.5, 0.5, 0.1794], ["C", 0.6667, 0.8333, 0.1794], ["C", 0.5, 1.0, 0.1794], ["C", 0.6667, 0.3333, 0.1794], ["C", 0.8333, 0.6667, 0.1794], ["C", 0.8333, 0.1667, 0.1794], ["Si", 1.0, 0.5, 0.2209], ["Si", 0.1667, 0.8333, 0.2209], ["Si", 0.0, 0.0, 0.2209], ["Si", 0.1667, 0.3333, 0.2209], ["Si", 0.3333, 0.6667, 0.2209], ["Si", 0.3333, 0.1667, 0.2209], ["Si", 0.5, 0.5, 0.2209], ["Si", 0.6667, 0.8333, 0.2209], ["Si", 0.5, 1.0, 0.2209], ["Si", 0.6667, 0.3333, 0.2209], ["Si", 0.8333, 0.6667, 0.2209], ["Si", 0.8333, 0.1667, 0.2209], ["C", 0.1667, 0.6667, 0.2348], ["C", 0.3333, 0.0, 0.2348], ["C", 0.1667, 0.1667, 0.2348], ["C", 0.3333, 0.5, 0.2348], ["C", 0.5, 0.8333, 0.2348], ["C", 0.5, 0.3333, 0.2348], ["C", 0.6667, 0.6667, 0.2348], ["C", 0.8333, 0.0, 0.2348], ["C", 0.6667, 0.1667, 0.2348], ["C", 0.8333, 0.5, 0.2348], ["C", 0.0, 0.8333, 0.2348], ["C", 0.0, 0.3333, 0.2348], ["H", 0.1667, 0.6667, 0.2582], ["H", 0.3333, 0.0, 0.2582], ["H", 0.1667, 0.1667, 0.2582], ["H", 0.3333, 0.5, 0.2582], ["H", 0.5, 0.8333, 0.2582], ["H", 0.5, 0.3333, 0.2582], ["H", 0.6667, 0.6667, 0.2582], ["H", 0.8333, 0.0, 0.2582], ["H", 0.6667, 0.1667, 0.2582], ["H", 0.8333, 0.5, 0.2582], ["H", 0.0, 0.8333, 0.2582], ["H", 0.0, 0.3333, 0.2582], ["O", 0.3638, 0.0752, 0.913], ["O", 0.3398, 0.8304, 0.6813], ["O", 0.1813, 0.0183, 0.6822], ["Ga", 0.1505, 0.6466, 0.6671], ["Ga", 0.5751, 0.3899, 0.8179], ["Ga", 0.5542, 0.4876, 0.8728], ["O", 0.5403, 0.3146, 0.8567], ["O", 0.1299, 0.0537, 0.7394], ["Ga", 0.405, 0.3586, 0.7653], ["O", 0.0222, 0.5268, 0.6383], ["O", 0.408, 0.3461, 0.9016], ["O", 0.0997, 0.1448, 0.8046], ["Ga", 0.7027, 0.0105, 0.7615], ["Ga", 0.7945, 0.255, 0.796], ["O", 0.1399, 0.6551, 0.7794], ["O", 0.337, 0.6873, 0.963], ["O", 0.4857, 0.9815, 0.6364], ["Ga", 0.5047, 0.8261, 0.6612], ["Lu", 0.1582, 0.9966, 0.9353], ["O", 0.3455, 0.1642, 0.9643], ["O", 0.3919, 0.2574, 0.8018], ["O", 0.6391, 0.6035, 0.9072], ["O", 0.7859, 0.056, 0.8704], ["O", 0.6657, 0.2043, 0.9164], ["Ga", 0.7118, 0.9436, 0.8362], ["O", 0.7434, 0.2039, 0.7568], ["O", 0.212, 0.7488, 0.8984], ["Ga", 0.8541, 0.6438, 0.707], ["Ga", 0.2432, 0.3573, 0.8877], ["Ga", 0.0089, 0.8426, 0.6607], ["O", 0.5024, 0.5081, 0.6376], ["O", 0.0241, 0.0097, 0.6374], ["O", 0.5318, 0.7986, 0.8459], ["Ga", 0.8294, 0.3284, 0.9403], ["O", 0.1697, 0.3525, 0.9651], ["O", 0.8442, 0.1781, 0.9639], ["Ga", 0.6337, 0.3287, 0.6765], ["Ga", 0.3461, 0.0036, 0.6598], ["Ga", 0.4034, 0.1494, 0.8756], ["O", 0.2626, 0.706, 0.8421], ["O", 0.6657, 0.3239, 0.9633], ["O", 0.0379, 0.4071, 0.7358], ["Ga", 0.2374, 0.0915, 0.8168], ["Ga", 0.4558, 0.4997, 0.9284], ["Ga", 0.13, 0.3205, 0.8212], ["O", 0.0072, 0.7161, 0.8458], ["O", 0.8802, 0.0277, 0.7525], ["O", 0.331, 0.1558, 0.636], ["O", 0.4833, 0.0281, 0.8644], ["O", 0.8279, 0.5065, 0.7382], ["O", 0.0266, 0.7023, 0.6861], ["O", 0.6566, 0.825, 0.6371], ["O", 0.4467, 0.2838, 0.7351], ["Ga", 0.6672, 0.6665, 0.662], ["Ga", 0.5039, 0.846, 0.9461], ["O", 0.8512, 0.8264, 0.685], ["O", 0.7215, 0.0563, 0.8038], ["Ga", 0.0227, 0.2116, 0.9427], ["O", 0.8346, 0.1611, 0.6386], ["O", 0.108, 0.1644, 0.9114], ["O", 0.9164, 0.7855, 0.7358], ["O", 0.6234, 0.9765, 0.6894], ["Ga", 0.5027, 0.1625, 0.9424], ["Ga", 0.3785, 0.8292, 0.8738], ["O", 0.3172, 0.9556, 0.7326], ["Ga", 0.1438, 0.7358, 0.8165], ["Ga", 0.3431, 0.5001, 0.6636], ["Ga", 0.7666, 0.5414, 0.7729], ["Ga", 0.1393, 0.482, 0.772], ["O", 0.6618, 0.3285, 0.6376], ["O", 0.5063, 0.6646, 0.6808], ["O", 0.8576, 0.8941, 0.8374], ["O", 0.6869, 0.5216, 0.6862], ["O", 0.8313, 0.6841, 0.9632], ["O", 0.5158, 0.8768, 0.9067], ["Ga", 0.6411, 0.065, 0.89], ["Ga", 0.3183, 0.1208, 0.716], ["O", 0.9873, 0.3423, 0.9195], ["Lu", 0.9952, 0.043, 0.8724], ["O", 0.9142, 0.5697, 0.9108], ["O", 0.171, 0.8442, 0.6373], ["O", 0.5005, 0.0048, 0.9644], ["O", 0.0128, 0.0354, 0.9635], ["Ga", 0.9344, 0.9572, 0.7176], ["O", 0.2677, 0.3165, 0.6884], ["O", 0.5328, 0.8773, 0.748], ["O", 0.994, 0.342, 0.7987], ["O", 0.6523, 0.8365, 0.9633], ["O", 0.9062, 0.7021, 0.7916], ["O", 0.1922, 0.3332, 0.6367], ["O", 0.6727, 0.5736, 0.8394], ["O", 0.5041, 0.4996, 0.965], ["Ga", 0.8206, 0.6676, 0.9242], ["O", 0.837, 0.6956, 0.6372], ["O", 0.9758, 0.846, 0.9028], ["O", 0.2727, 0.4951, 0.8044], ["O", 0.2204, 0.0797, 0.8573], ["O", 0.1979, 0.9195, 0.8006], ["Ga", 0.122, 0.3428, 0.7064], ["O", 0.1616, 0.8376, 0.963], ["Ga", 0.7965, 0.1342, 0.6772], ["Ga", 0.8439, 0.3469, 0.7297], ["Ga", 0.3824, 0.6246, 0.8334], ["Lu", 0.1179, 0.8358, 0.7563], ["O", 0.3368, 0.665, 0.637], ["Ga", 0.0353, 0.7172, 0.8854], ["Lu", 0.1446, 0.5692, 0.9313], ["O", 0.193, 0.5136, 0.6848], ["O", 0.3011, 0.5158, 0.9135], ["O", 0.9627, 0.1485, 0.6973], ["O", 0.0981, 0.2746, 0.8595], ["O", 0.2185, 0.3471, 0.7566], ["O", 0.7826, 0.2942, 0.6923], ["Ga", 0.849, 0.723, 0.828], ["Ga", 0.1853, 0.1726, 0.6583], ["O", 0.4693, 0.1518, 0.6868], ["Ga", 0.4596, 0.9242, 0.7162], ["Ga", 0.0722, 0.1526, 0.7643], ["O", 0.3873, 0.4891, 0.8578], ["O", 0.7361, 0.387, 0.8016], ["O", 0.9783, 0.4902, 0.965], ["O", 0.5812, 0.5047, 0.7815]]}, "structure_after_r2scan": {"lattice_angstrom": [[9.228, 5.328, 0.0], [-9.228, 5.328, 0.0], [0.0, 0.0, 45.584]], "sites_fractional": [["Si", 0.0029, 0.5023, 0.603], ["Si", 0.1671, 0.832, 0.6002], ["Si", 0.002, 0.9994, 0.6011], ["Si", 0.1688, 0.3319, 0.6006], ["Si", 0.3329, 0.6639, 0.6003], ["Si", 0.3346, 0.1646, 0.5998], ["Si", 0.4994, 0.4976, 0.601], ["Si", 0.6659, 0.8303, 0.601], ["Si", 0.4995, 0.9961, 0.6003], ["Si", 0.6656, 0.3303, 0.6026], ["Si", 0.8326, 0.6664, 0.6012], ["Si", 0.8326, 0.164, 0.6032], ["C", 0.168, 0.6667, 0.5872], ["C", 0.3338, 0.9981, 0.5868], ["C", 0.167, 0.165, 0.5869], ["C", 0.3336, 0.4985, 0.587], ["C", 0.5004, 0.8308, 0.587], ["C", 0.5004, 0.332, 0.5875], ["C", 0.6661, 0.6643, 0.5873], ["C", 0.834, 0.9982, 0.5884], ["C", 0.667, 0.1645, 0.5882], ["C", 0.8335, 0.4988, 0.5888], ["C", 0.0004, 0.8321, 0.5875], ["C", 0.0, 0.3324, 0.589], ["Si", 0.1667, 0.6665, 0.546], ["Si", 0.3335, 0.9996, 0.5456], ["Si", 0.1664, 0.1663, 0.5457], ["Si", 0.3333, 0.4997, 0.5458], ["Si", 0.5002, 0.8329, 0.5458], ["Si", 0.5003, 0.3333, 0.5461], ["Si", 0.6664, 0.666, 0.546], ["Si", 0.8335, 0.9998, 0.5465], ["Si", 0.667, 0.1665, 0.5465], ["Si", 0.8333, 0.4996, 0.5468], ["Si", 0.9999, 0.833, 0.5459], ["Si", 0.9996, 0.3331, 0.5468], ["C", 0.1667, 0.5, 0.5322], ["C", 0.3333, 0.8333, 0.5322], ["C", 0.1667, 1.0, 0.5322], ["C", 0.3333, 0.3333, 0.5322], ["C", 0.5, 0.6667, 0.5322], ["C", 0.5, 0.1667, 0.5322], ["C", 0.6667, 0.5, 0.5322], ["C", 0.8333, 0.8333, 0.5322], ["C", 0.6667, 1.0, 0.5322], ["C", 0.8333, 0.3333, 0.5322], ["C", 0.0, 0.6667, 0.5322], ["C", 0.0, 0.1667, 0.5322], ["Si", 0.1667, 0.5, 0.4907], ["Si", 0.3333, 0.8333, 0.4907], ["Si", 0.1667, 1.0, 0.4907], ["Si", 0.3333, 0.3333, 0.4907], ["Si", 0.5, 0.6667, 0.4907], ["Si", 0.5, 0.1667, 0.4907], ["Si", 0.6667, 0.5, 0.4907], ["Si", 0.8333, 0.8333, 0.4907], ["Si", 0.6667, 1.0, 0.4907], ["Si", 0.8333, 0.3333, 0.4907], ["Si", 0.0, 0.6667, 0.4907], ["Si", 0.0, 0.1667, 0.4907], ["C", 0.1667, 0.6667, 0.4769], ["C", 0.3333, 0.0, 0.4769], ["C", 0.1667, 0.1667, 0.4769], ["C", 0.3333, 0.5, 0.4769], ["C", 0.5, 0.8333, 0.4769], ["C", 0.5, 0.3333, 0.4769], ["C", 0.6667, 0.6667, 0.4769], ["C", 0.8333, 0.0, 0.4769], ["C", 0.6667, 0.1667, 0.4769], ["C", 0.8333, 0.5, 0.4769], ["C", 0.0, 0.8333, 0.4769], ["C", 0.0, 0.3333, 0.4769], ["Si", 0.1667, 0.6667, 0.4355], ["Si", 0.3333, 0.0, 0.4355], ["Si", 0.1667, 0.1667, 0.4355], ["Si", 0.3333, 0.5, 0.4355], ["Si", 0.5, 0.8333, 0.4355], ["Si", 0.5, 0.3333, 0.4355], ["Si", 0.6667, 0.6667, 0.4355], ["Si", 0.8333, 0.0, 0.4355], ["Si", 0.6667, 0.1667, 0.4355], ["Si", 0.8333, 0.5, 0.4355], ["Si", 0.0, 0.8333, 0.4355], ["Si", 0.0, 0.3333, 0.4355], ["C", 1.0, 0.5, 0.4218], ["C", 0.1667, 0.8333, 0.4218], ["C", 0.0, 0.0, 0.4218], ["C", 0.1667, 0.3333, 0.4218], ["C", 0.3333, 0.6667, 0.4218], ["C", 0.3333, 0.1667, 0.4218], ["C", 0.5, 0.5, 0.4218], ["C", 0.6667, 0.8333, 0.4218], ["C", 0.5, 1.0, 0.4218], ["C", 0.6667, 0.3333, 0.4218], ["C", 0.8333, 0.6667, 0.4218], ["C", 0.8333, 0.1667, 0.4218], ["Si", 1.0, 0.5, 0.3802], ["Si", 0.1667, 0.8333, 0.3802], ["Si", 0.0, 0.0, 0.3802], ["Si", 0.1667, 0.3333, 0.3802], ["Si", 0.3333, 0.6667, 0.3802], ["Si", 0.3333, 0.1667, 0.3802], ["Si", 0.5, 0.5, 0.3802], ["Si", 0.6667, 0.8333, 0.3802], ["Si", 0.5, 1.0, 0.3802], ["Si", 0.6667, 0.3333, 0.3802], ["Si", 0.8333, 0.6667, 0.3802], ["Si", 0.8333, 0.1667, 0.3802], ["C", 0.1667, 0.6667, 0.3664], ["C", 0.3333, 0.0, 0.3664], ["C", 0.1667, 0.1667, 0.3664], ["C", 0.3333, 0.5, 0.3664], ["C", 0.5, 0.8333, 0.3664], ["C", 0.5, 0.3333, 0.3664], ["C", 0.6667, 0.6667, 0.3664], ["C", 0.8333, 0.0, 0.3664], ["C", 0.6667, 0.1667, 0.3664], ["C", 0.8333, 0.5, 0.3664], ["C", 0.0, 0.8333, 0.3664], ["C", 0.0, 0.3333, 0.3664], ["H", 0.1667, 0.6667, 0.3429], ["H", 0.3333, 0.0, 0.3429], ["H", 0.1667, 0.1667, 0.3429], ["H", 0.3333, 0.5, 0.3429], ["H", 0.5, 0.8333, 0.3429], ["H", 0.5, 0.3333, 0.3429], ["H", 0.6667, 0.6667, 0.3429], ["H", 0.8333, 0.0, 0.3429], ["H", 0.6667, 0.1667, 0.3429], ["H", 0.8333, 0.5, 0.3429], ["H", 0.0, 0.8333, 0.3429], ["H", 0.0, 0.3333, 0.3429], ["Si", 0.9943, 0.4977, 0.0006], ["Si", 0.1641, 0.8328, 0.9989], ["Si", 0.0006, 0.0055, 0.9997], ["Si", 0.1678, 0.3382, 0.0005], ["Si", 0.3323, 0.6688, 0.0002], ["Si", 0.3348, 0.1677, 0.0002], ["Si", 0.5001, 0.5016, 0.0001], ["Si", 0.6655, 0.8338, 0.9994], ["Si", 0.4985, 0.0011, 0.0014], ["Si", 0.666, 0.3347, 0.9998], ["Si", 0.832, 0.6706, 0.9985], ["Si", 0.8337, 0.1673, 0.0004], ["C", 0.1639, 0.6657, 0.013], ["C", 0.3317, 0.9995, 0.0139], ["C", 0.1687, 0.1702, 0.0135], ["C", 0.3343, 0.5036, 0.0137], ["C", 0.499, 0.8346, 0.0138], ["C", 0.5004, 0.3344, 0.0135], ["C", 0.6663, 0.6685, 0.0134], ["C", 0.8322, 0.0004, 0.0133], ["C", 0.6667, 0.1681, 0.0136], ["C", 0.8304, 0.5022, 0.0132], ["C", 0.9992, 0.8364, 0.0129], ["C", 0.9988, 0.3337, 0.0144], ["Si", 0.1661, 0.6664, 0.0549], ["Si", 0.3326, 0.9996, 0.0552], ["Si", 0.1672, 0.1672, 0.0551], ["Si", 0.3335, 0.5007, 0.0552], ["Si", 0.4997, 0.8332, 0.0553], ["Si", 0.5003, 0.3334, 0.0551], ["Si", 0.6669, 0.6672, 0.0549], ["Si", 0.8332, 0.9997, 0.055], ["Si", 0.6669, 0.1671, 0.0553], ["Si", 0.8323, 0.5004, 0.0549], ["Si", 0.9997, 0.8339, 0.0546], ["Si", 0.9997, 0.3332, 0.0554], ["C", 0.1667, 0.5, 0.0689], ["C", 0.3333, 0.8333, 0.0689], ["C", 0.1667, 1.0, 0.0689], ["C", 0.3333, 0.3333, 0.0689], ["C", 0.5, 0.6667, 0.0689], ["C", 0.5, 0.1667, 0.0689], ["C", 0.6667, 0.5, 0.0689], ["C", 0.8333, 0.8333, 0.0689], ["C", 0.6667, 1.0, 0.0689], ["C", 0.8333, 0.3333, 0.0689], ["C", 0.0, 0.6667, 0.0689], ["C", 0.0, 0.1667, 0.0689], ["Si", 0.1667, 0.5, 0.1105], ["Si", 0.3333, 0.8333, 0.1105], ["Si", 0.1667, 1.0, 0.1105], ["Si", 0.3333, 0.3333, 0.1105], ["Si", 0.5, 0.6667, 0.1105], ["Si", 0.5, 0.1667, 0.1105], ["Si", 0.6667, 0.5, 0.1105], ["Si", 0.8333, 0.8333, 0.1105], ["Si", 0.6667, 1.0, 0.1105], ["Si", 0.8333, 0.3333, 0.1105], ["Si", 0.0, 0.6667, 0.1105], ["Si", 0.0, 0.1667, 0.1105], ["C", 0.1667, 0.6667, 0.1243], ["C", 0.3333, 0.0, 0.1243], ["C", 0.1667, 0.1667, 0.1243], ["C", 0.3333, 0.5, 0.1243], ["C", 0.5, 0.8333, 0.1243], ["C", 0.5, 0.3333, 0.1243], ["C", 0.6667, 0.6667, 0.1243], ["C", 0.8333, 0.0, 0.1243], ["C", 0.6667, 0.1667, 0.1243], ["C", 0.8333, 0.5, 0.1243], ["C", 0.0, 0.8333, 0.1243], ["C", 0.0, 0.3333, 0.1243], ["Si", 0.1667, 0.6667, 0.1657], ["Si", 0.3333, 0.0, 0.1657], ["Si", 0.1667, 0.1667, 0.1657], ["Si", 0.3333, 0.5, 0.1657], ["Si", 0.5, 0.8333, 0.1657], ["Si", 0.5, 0.3333, 0.1657], ["Si", 0.6667, 0.6667, 0.1657], ["Si", 0.8333, 0.0, 0.1657], ["Si", 0.6667, 0.1667, 0.1657], ["Si", 0.8333, 0.5, 0.1657], ["Si", 0.0, 0.8333, 0.1657], ["Si", 0.0, 0.3333, 0.1657], ["C", 1.0, 0.5, 0.1794], ["C", 0.1667, 0.8333, 0.1794], ["C", 0.0, 0.0, 0.1794], ["C", 0.1667, 0.3333, 0.1794], ["C", 0.3333, 0.6667, 0.1794], ["C", 0.3333, 0.1667, 0.1794], ["C", 0.5, 0.5, 0.1794], ["C", 0.6667, 0.8333, 0.1794], ["C", 0.5, 1.0, 0.1794], ["C", 0.6667, 0.3333, 0.1794], ["C", 0.8333, 0.6667, 0.1794], ["C", 0.8333, 0.1667, 0.1794], ["Si", 1.0, 0.5, 0.2209], ["Si", 0.1667, 0.8333, 0.2209], ["Si", 0.0, 0.0, 0.2209], ["Si", 0.1667, 0.3333, 0.2209], ["Si", 0.3333, 0.6667, 0.2209], ["Si", 0.3333, 0.1667, 0.2209], ["Si", 0.5, 0.5, 0.2209], ["Si", 0.6667, 0.8333, 0.2209], ["Si", 0.5, 1.0, 0.2209], ["Si", 0.6667, 0.3333, 0.2209], ["Si", 0.8333, 0.6667, 0.2209], ["Si", 0.8333, 0.1667, 0.2209], ["C", 0.1667, 0.6667, 0.2348], ["C", 0.3333, 0.0, 0.2348], ["C", 0.1667, 0.1667, 0.2348], ["C", 0.3333, 0.5, 0.2348], ["C", 0.5, 0.8333, 0.2348], ["C", 0.5, 0.3333, 0.2348], ["C", 0.6667, 0.6667, 0.2348], ["C", 0.8333, 0.0, 0.2348], ["C", 0.6667, 0.1667, 0.2348], ["C", 0.8333, 0.5, 0.2348], ["C", 0.0, 0.8333, 0.2348], ["C", 0.0, 0.3333, 0.2348], ["H", 0.1667, 0.6667, 0.2582], ["H", 0.3333, 0.0, 0.2582], ["H", 0.1667, 0.1667, 0.2582], ["H", 0.3333, 0.5, 0.2582], ["H", 0.5, 0.8333, 0.2582], ["H", 0.5, 0.3333, 0.2582], ["H", 0.6667, 0.6667, 0.2582], ["H", 0.8333, 0.0, 0.2582], ["H", 0.6667, 0.1667, 0.2582], ["H", 0.8333, 0.5, 0.2582], ["H", 0.0, 0.8333, 0.2582], ["H", 0.0, 0.3333, 0.2582], ["O", 0.3611, 0.0608, 0.9132], ["O", 0.3328, 0.8184, 0.6809], ["O", 0.177, 0.0085, 0.6819], ["Ga", 0.1459, 0.6393, 0.6665], ["Ga", 0.5668, 0.3656, 0.8186], ["Ga", 0.5491, 0.4656, 0.8736], ["O", 0.531, 0.2906, 0.8572], ["O", 0.1165, 0.0296, 0.7393], ["Ga", 0.3942, 0.3344, 0.7665], ["O", 0.0183, 0.5218, 0.638], ["O", 0.406, 0.3323, 0.9029], ["O", 0.0897, 0.1187, 0.8049], ["Ga", 0.6916, 0.9882, 0.7618], ["Ga", 0.7857, 0.2297, 0.7966], ["O", 0.1303, 0.6292, 0.7797], ["O", 0.3371, 0.6815, 0.9632], ["O", 0.4816, 0.9742, 0.6363], ["Ga", 0.4987, 0.8159, 0.6602], ["Lu", 0.1574, 0.9896, 0.9362], ["O", 0.3443, 0.1599, 0.964], ["O", 0.3828, 0.2318, 0.8027], ["O", 0.6377, 0.5895, 0.9069], ["O", 0.7802, 0.039, 0.8705], ["O", 0.6645, 0.1948, 0.9161], ["Ga", 0.7033, 0.9205, 0.8373], ["O", 0.7358, 0.1826, 0.7572], ["O", 0.2096, 0.7292, 0.8982], ["Ga", 0.8466, 0.626, 0.7068], ["Ga", 0.2388, 0.3391, 0.8885], ["Ga", 0.0029, 0.8336, 0.6604], ["O", 0.4994, 0.5023, 0.6374], ["O", 0.0208, 0.0035, 0.6376], ["O", 0.5241, 0.7736, 0.8474], ["Ga", 0.8293, 0.3254, 0.9398], ["O", 0.1676, 0.3491, 0.9648], ["O", 0.842, 0.174, 0.9638], ["Ga", 0.6269, 0.3157, 0.6762], ["Ga", 0.3412, 0.9955, 0.6589], ["Ga", 0.3953, 0.1227, 0.8753], ["O", 0.2585, 0.6871, 0.842], ["O", 0.6647, 0.3205, 0.9628], ["O", 0.0299, 0.3858, 0.7359], ["Ga", 0.2271, 0.0651, 0.817], ["Ga", 0.4556, 0.4901, 0.9283], ["Ga", 0.123, 0.2958, 0.8214], ["O", 0.0018, 0.6953, 0.8463], ["O", 0.8698, 0.0075, 0.7526], ["O", 0.3282, 0.1502, 0.6361], ["O", 0.4794, 0.0069, 0.8644], ["O", 0.8203, 0.4862, 0.7384], ["O", 0.0206, 0.692, 0.6863], ["O", 0.6529, 0.8183, 0.6372], ["O", 0.4324, 0.2586, 0.7361], ["Ga", 0.6606, 0.6558, 0.6615], ["Ga", 0.5032, 0.8408, 0.947], ["O", 0.8451, 0.8148, 0.6853], ["O", 0.7106, 0.0299, 0.8043], ["Ga", 0.0188, 0.2032, 0.9432], ["O", 0.8315, 0.156, 0.6385], ["O", 0.104, 0.1527, 0.9116], ["O", 0.9026, 0.7625, 0.7364], ["O", 0.6155, 0.9634, 0.6892], ["Ga", 0.5021, 0.1572, 0.9423], ["Ga", 0.378, 0.808, 0.8742], ["O", 0.3061, 0.9338, 0.7324], ["Ga", 0.1365, 0.7122, 0.8166], ["Ga", 0.3366, 0.4916, 0.6629], ["Ga", 0.7567, 0.5169, 0.7733], ["Ga", 0.1311, 0.4562, 0.7724], ["O", 0.6572, 0.3214, 0.6376], ["O", 0.4998, 0.6544, 0.6806], ["O", 0.8485, 0.87, 0.8385], ["O", 0.6794, 0.5085, 0.6861], ["O", 0.832, 0.6807, 0.9632], ["O", 0.515, 0.8634, 0.9073], ["Ga", 0.6378, 0.0511, 0.8907], ["Ga", 0.3078, 0.0994, 0.7159], ["O", 0.9864, 0.3338, 0.9193], ["Lu", 0.9886, 0.0225, 0.8734], ["O", 0.9056, 0.5533, 0.9108], ["O", 0.1666, 0.8373, 0.6373], ["O", 0.4997, 0.0004, 0.9643], ["O", 0.011, 0.0302, 0.9636], ["Ga", 0.9236, 0.9363, 0.7183], ["O", 0.2588, 0.3059, 0.6883], ["O", 0.523, 0.8583, 0.7473], ["O", 0.9849, 0.3145, 0.7989], ["O", 0.6542, 0.8355, 0.9635], ["O", 0.896, 0.677, 0.7922], ["O", 0.1915, 0.3286, 0.6366], ["O", 0.6667, 0.5491, 0.84], ["O", 0.5043, 0.4985, 0.965], ["Ga", 0.8182, 0.6559, 0.9246], ["O", 0.8329, 0.6897, 0.6373], ["O", 0.9767, 0.833, 0.903], ["O", 0.2635, 0.4729, 0.8052], ["O", 0.2112, 0.0518, 0.8574], ["O", 0.1885, 0.8945, 0.8003], ["Ga", 0.1083, 0.3286, 0.7041], ["O", 0.1622, 0.8337, 0.9633], ["Ga", 0.7878, 0.1199, 0.6765], ["Ga", 0.8352, 0.3258, 0.73], ["Ga", 0.3738, 0.6005, 0.8343], ["Lu", 0.1061, 0.8098, 0.7561], ["O", 0.3327, 0.6577, 0.6368], ["Ga", 0.0332, 0.7011, 0.886], ["Lu", 0.149, 0.5567, 0.9324], ["O", 0.1847, 0.5038, 0.6845], ["O", 0.301, 0.5038, 0.9128], ["O", 0.9514, 0.1348, 0.6972], ["O", 0.0953, 0.2527, 0.8596], ["O", 0.2094, 0.3237, 0.7586], ["O", 0.7742, 0.2791, 0.6924], ["Ga", 0.8423, 0.6999, 0.8288], ["Ga", 0.1819, 0.1646, 0.6579], ["O", 0.463, 0.1388, 0.6869], ["Ga", 0.4505, 0.9064, 0.7156], ["Ga", 0.062, 0.1291, 0.7647], ["O", 0.3821, 0.4653, 0.8578], ["O", 0.7269, 0.3615, 0.802], ["O", 0.978, 0.4856, 0.9648], ["O", 0.5715, 0.4792, 0.7823]]}, "definitions": "The barrier for holes is the channel's valence edge less the insulator's, and that for electrons is the insulator's conduction edge less the channel's. By our own rule, the glass's valence edge passes over one filled level for every 20 anions, which in oxides usually puts it 0.2 to 0.7 eV under the highest, and with nitrogen can put it further. Its conduction edge passes over up to as many empty levels that are spread over fewer than ten atoms.", "run_times": ["r²SCAN and HSE06 on the channel's crystal (8 atoms): 8 s on 16 vCPUs (Intel Xeon).", "melt, quench and vibrations of the glass with PET-MAD, 6 runs (120 atoms): 2,137 to 2,236 s each on 4 vCPUs (AMD EPYC).", "r²SCAN relaxation of the glass in the DFT code, 6 runs (120 atoms): 237 to 424 s each on 16 vCPUs (AMD EPYC, Intel Xeon).", "levels of the glass in the DFT code, once with HSE06 and twice with dielectric-dependent PBE0, 6 runs (120 atoms): 476 to 861 s each on 16 vCPUs (AMD EPYC, Intel Xeon).", "melt and quench of the insulator on the channel with PET-MAD, 10 runs (290 atoms): 1,416 to 2,298 s each on 16 vCPUs (AMD EPYC).", "r²SCAN relaxation of the stack in the DFT code, 10 runs (386 atoms): 205 to 427 s each on 16 vCPUs (Intel Xeon)."]}